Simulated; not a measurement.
{"material": "amorphous SiO₂/largely crystalline HfO₂ with an oxide layer of Tb, at 10.9×10¹⁴ cations/cm²", "family": "thinner and thicker dipole layers between amorphous silica and largely crystalline hafnia", "design": {"dopant": "Tb", "codopant": null, "share": 50, "cations": 12}, "added_cations_1e14_per_cm2": {"Tb": 10.88}, "method": "Learned potentials made this structure. NEP89 quenched the two films, and PET-MAD relaxed them, and then, with every mass set to 25 u, melted the middle of the stack at 5000 K, held it at 3200 K for 4.5 ps, cooled it to 1400 K in 9 ps and then to 100 K, and relaxed it. r²SCAN in our DFT code at 500 eV (PAW, Γ point, dipole correction) then relaxed it for up to 12 steps, towards 0.12 eV/Å. Atoms tagged 0 stayed where the potentials put them, and those tagged 2 moved as one body. The undoped stacks' and crystalline oxides' values were calculated beforehand in our DFT code, with the same PAW files. A threshold shift is the vacuum step of a blank, which is the same stack with a layer of HfO₂, less this stack's. The learned potential is poor for open 4f shells, so it melted Y in place of Tb, and only the DFT relaxation tells the two apart. There Tb is trivalent, with its 4f electrons held in the core, so their levels are left out of the gap. The blank's layer has as many cations as this one. What HSE06 adds to the blank is taken from a blank with eight. No cell was tested for whether bonds still join the silica to the hafnia.", "check_against_measurements": "At this dose the method failed its check. With La, Al and Y, mean shifts from the blank were 0.37 V off, where predicting no shift gives 0.29, though the three came out in the measured order. From the stack with no layer, which wasn't the check's zero, they were 0.20 V off. The measured values were interpolated or scaled from other doses, and the other elements and quantities are unchecked at this one. No measured shift was compared for Tb.", "limits": "There is no silicon channel, gate metal or fixed charge, and the layer was put at the interface by hand. The potentials have no explicit long-range electrostatics. PET-MAD's energies favour large dipoles more than r²SCAN's do, so it probably exaggerates differences between layers. The slab's free faces can set its gap. The melt's height is fixed by an assumed volume for each oxide, which the added thickness mostly repeats.", "note": "This is one small glass. Its step scatters from glass to glass by 0.6 to 1.2 V, depending on the layer, so only the mean of many is a prediction. A state's shares are as our DFT code divides it among the atoms, and another division would give other shares.", "caution": "Some of these results are doubtful; see the notes after them.", "zero_of_the_shifts": "The blank only adds HfO₂ to HfO₂, which should shift nothing, yet its vacuum step lies 0.41 ± 0.05 V from that of the stack with no layer, for an unknown cause. So the zero of these shifts is unsure by about that much, and those from the blank were mostly more negative than the measured ones.", "threshold_shift_of_all_cells_V": {"mean": -0.633, "standard_error": 0.089, "cells": 128, "mean_from_the_stack_with_no_layer": -0.223}, "r2SCAN": {"vacuum_step_hafnia_less_silica_eV": -0.301, "slab_gap_eV": 3.925, "highest_filled_state_shares": {"O": 0.95, "Si": 0.0, "Hf": 0.04, "Tb": 0.01}, "lowest_empty_state_shares": {"O": 0.63, "Si": 0.08, "Hf": 0.07, "Tb": 0.22}, "threshold_shift_V": -1.509, "largest_force_left_eV_per_angstrom": 0.068, "dopants": {"Tb": {"effective_coordination_number": 5.44, "oxygen_bond_angstrom": 2.28, "share_of_its_oxygens_on_Si": 0.49, "share_of_its_oxygens_on_Hf": 0.56}}, "Si_O_Si_bridges": 38, "oxygens_on_one_Si": 20, "O_O_bonds": 0}, "structure_from_the_learned_potentials": {"cell_angstrom": [10.5, 10.5, 31.0], "elements": "O Si Si Si O O O Si O O O Si Si O Si O Si Si Si O Si O O Si O O O Si Si O O O O O Si O O Si O O Si O O O O Si O O Si O O O O Si O Si O O O Si Si O O Si O O O O O O O O Hf O O Hf O O O O Hf O O Hf Hf O Hf O O O Hf O Hf O O O O O Hf O Hf O O O Hf O O Hf O O Hf Hf O O Hf O O O O Hf Hf O O O O Hf O Hf O O Hf O O O Hf O O O Hf O Hf O O Hf Tb O O O O O Tb Tb O O Tb O O Tb Tb Tb O Tb O O Tb O O O Tb Tb Tb O O O", "tags": "111000111110010001101110010110011100010110000011001010110000011100100001212122111212211222111112212121112212111121222211221111222212112222221121111111111111111111111111111111", "positions_angstrom": [[5.338, 4.358, 12.314], [4.883, 5.3, 11.086], [6.272, 7.458, 9.369], [1.159, 3.825, 6.156], [6.919, 7.622, 6.172], [6.469, 1.469, 6.394], [10.351, 4.172, 10.134], [9.539, 3.306, 11.265], [3.827, 10.051, 18.141], [7.288, 0.159, 11.304], [4.759, 7.33, 13.634], [8.874, 3.632, 6.482], [10.361, 4.846, 8.657], [2.008, 1.764, 22.049], [3.841, 4.795, 5.96], [1.033, 4.197, 7.743], [7.846, 0.888, 7.071], [8.122, 0.984, 10.201], [4.374, 9.782, 10.301], [4.77, 3.497, 5.561], [7.079, 0.269, 12.977], [9.654, 0.504, 10.318], [1.798, 0.094, 19.954], [8.081, 8.376, 7.056], [1.217, 0.791, 8.393], [10.145, 7.398, 11.922], [1.856, 8.238, 7.574], [9.917, 0.566, 17.611], [0.497, 10.481, 9.588], [8.982, 2.022, 6.775], [10.392, 9.069, 9.026], [6.106, 6.252, 10.514], [5.603, 8.756, 10.005], [2.261, 7.688, 13.404], [2.26, 1.358, 7.29], [3.602, 4.779, 7.559], [3.718, 9.927, 8.784], [1.166, 1.067, 12.236], [2.317, 4.683, 5.368], [8.238, 2.578, 10.62], [8.582, 4.913, 13.838], [7.567, 8.204, 8.615], [1.594, 2.268, 6.142], [10.159, 4.002, 5.53], [4.715, 6.122, 5.639], [6.066, 3.047, 6.444], [3.593, 6.275, 11.526], [4.627, 0.764, 10.792], [0.318, 7.854, 8.05], [0.245, 6.421, 8.823], [1.479, 0.179, 10.876], [8.157, 9.908, 6.515], [2.411, 1.805, 12.86], [4.162, 3.597, 8.502], [0.078, 2.318, 12.013], [3.645, 7.652, 12.509], [7.372, 3.883, 5.92], [3.384, 2.216, 8.103], [7.768, 0.681, 8.656], [3.17, 9.232, 7.407], [5.41, 7.195, 6.648], [4.218, 4.134, 10.051], [5.938, 1.275, 13.433], [4.234, 8.789, 17.251], [5.585, 6.609, 8.164], [2.811, 0.039, 6.514], [3.636, 8.94, 11.531], [9.612, 7.793, 6.929], [8.996, 4.578, 7.804], [4.389, 8.449, 6.716], [5.712, 3.369, 8.016], [6.19, 6.8, 19.483], [4.225, 0.02, 25.203], [5.35, 5.748, 15.972], [5.697, 0.021, 23.818], [3.182, 10.282, 21.472], [2.932, 8.777, 25.576], [8.217, 7.019, 23.624], [4.706, 2.63, 18.042], [6.687, 8.766, 22.031], [0.22, 9.155, 20.244], [8.22, 3.52, 23.625], [7.109, 10.39, 19.621], [4.225, 3.52, 25.206], [6.809, 5.273, 24.11], [1.359, 7.469, 16.52], [9.963, 6.853, 16.06], [5.692, 7.021, 23.816], [0.126, 1.77, 25.626], [0.125, 8.771, 25.629], [3.288, 3.904, 21.319], [9.895, 3.475, 20.663], [8.011, 3.671, 21.352], [7.221, 1.82, 21.727], [5.026, 3.738, 20.413], [2.971, 0.021, 23.618], [5.373, 8.769, 25.632], [1.545, 8.79, 21.939], [9.477, 3.52, 25.207], [3.677, 7.303, 17.778], [1.558, 5.274, 24.104], [9.892, 5.607, 14.488], [0.182, 1.668, 18.574], [1.735, 5.21, 21.995], [1.562, 1.772, 24.103], [0.441, 7.023, 23.814], [7.048, 5.342, 21.936], [6.812, 1.77, 24.112], [2.282, 2.914, 19.742], [8.877, 8.53, 20.583], [2.307, 3.446, 15.644], [5.84, 6.978, 21.413], [5.697, 3.521, 23.819], [4.285, 5.792, 21.8], [1.561, 8.773, 24.102], [0.446, 0.022, 23.813], [0.123, 5.272, 25.629], [5.37, 5.272, 25.632], [10.415, 5.606, 17.774], [0.669, 1.919, 20.595], [9.475, 7.021, 25.206], [8.223, 0.014, 23.626], [2.066, 5.082, 14.371], [9.759, 9.653, 18.397], [9.886, 0.399, 21.122], [7.959, 10.221, 21.401], [2.969, 3.523, 23.622], [9.48, 0.018, 25.205], [8.183, 5.273, 25.58], [8.186, 1.773, 25.581], [1.811, 6.297, 18.208], [2.929, 5.276, 25.575], [4.085, 8.421, 21.228], [8.198, 7.4, 16.686], [6.81, 8.771, 24.109], [2.965, 7.03, 23.62], [0.444, 3.523, 23.814], [2.933, 1.773, 25.575], [4.222, 7.022, 25.204], [5.373, 1.77, 25.632], [2.597, 6.946, 21.403], [1.275, 7.483, 19.756], [8.183, 8.77, 25.582], [3.138, 1.434, 18.423], [4.809, 5.011, 18.464], [2.814, 4.843, 17.043], [4.029, 3.163, 14.611], [7.638, 3.553, 19.357], [5.855, 8.683, 17.054], [2.464, 1.674, 16.638], [5.844, 4.207, 14.53], [0.898, 5.99, 12.688], [3.594, 8.872, 15.739], [7.361, 5.946, 13.88], [9.557, 3.54, 18.101], [8.55, 0.762, 13.422], [4.307, 1.0, 20.488], [6.486, 7.665, 15.053], [4.39, 2.238, 12.328], [6.078, 1.879, 19.556], [2.997, 5.514, 19.711], [7.498, 8.427, 18.571], [8.658, 1.531, 17.134], [0.144, 0.253, 16.209], [9.401, 9.067, 12.867], [0.266, 3.27, 15.992], [10.125, 8.356, 14.757], [7.108, 9.212, 13.516], [3.313, 6.568, 15.368], [1.524, 9.456, 15.131], [9.486, 1.831, 15.022], [9.185, 4.458, 12.365], [0.606, 0.036, 13.36], [8.06, 3.594, 14.635]]}, "structure_after_r2SCAN": {"cell_angstrom": [10.5, 10.5, 31.0], "elements": "O Si Si Si O O O Si O O O Si Si O Si O Si Si Si O Si O O Si O O O Si Si O O O O O Si O O Si O O Si O O O O Si O O Si O O O O Si O Si O O O Si Si O O Si O O O O O O O O Hf O O Hf O O O O Hf O O Hf Hf O Hf O O O Hf O Hf O O O O O Hf O Hf O O O Hf O O Hf O O Hf Hf O O Hf O O O O Hf Hf O O O O Hf O Hf O O Hf O O O Hf O O O Hf O Hf O O Hf Tb O O O O O Tb Tb O O Tb O O Tb Tb Tb O Tb O O Tb O O O Tb Tb Tb O O O", "tags": "111000111110010001101110010110011100010110000011001010110000011100100001212122111212211222111112212121112212111121222211221111222212112222221121111111111111111111111111111111", "positions_angstrom": [[5.466, 4.413, 12.267], [4.978, 5.325, 11.044], [6.295, 7.454, 9.357], [1.159, 3.825, 6.156], [6.919, 7.622, 6.172], [6.469, 1.469, 6.394], [10.414, 4.151, 10.1], [9.57, 3.311, 11.216], [4.025, 10.129, 17.834], [7.264, 0.157, 11.226], [4.95, 7.334, 13.413], [8.874, 3.632, 6.482], [10.361, 4.846, 8.657], [2.38, 1.982, 21.69], [3.841, 4.795, 5.96], [1.033, 4.197, 7.743], [7.846, 0.888, 7.071], [8.141, 0.986, 10.184], [4.437, 9.84, 10.257], [4.77, 3.497, 5.561], [7.163, 0.294, 12.899], [9.671, 0.491, 10.329], [2.102, 0.252, 19.647], [8.081, 8.376, 7.056], [1.217, 0.791, 8.393], [10.332, 7.484, 11.73], [1.856, 8.238, 7.574], [10.149, 0.646, 17.376], [0.504, 10.475, 9.579], [8.982, 2.022, 6.775], [10.392, 9.069, 9.026], [6.223, 6.244, 10.479], [5.608, 8.74, 9.982], [2.41, 7.71, 13.279], [2.26, 1.358, 7.29], [3.602, 4.779, 7.559], [3.718, 9.927, 8.784], [1.254, 1.142, 12.153], [2.317, 4.683, 5.368], [8.278, 2.583, 10.565], [8.759, 4.962, 13.758], [7.567, 8.204, 8.615], [1.594, 2.268, 6.142], [10.159, 4.002, 5.53], [4.715, 6.122, 5.639], [6.066, 3.047, 6.444], [3.687, 6.338, 11.37], [4.72, 0.833, 10.674], [0.318, 7.854, 8.05], [0.245, 6.421, 8.823], [1.518, 0.194, 10.834], [8.157, 9.908, 6.515], [2.496, 1.906, 12.738], [4.162, 3.597, 8.502], [0.139, 2.36, 11.957], [3.78, 7.697, 12.378], [7.372, 3.883, 5.92], [3.384, 2.216, 8.103], [7.768, 0.681, 8.656], [3.17, 9.232, 7.407], [5.41, 7.195, 6.648], [4.259, 4.142, 10.045], [5.998, 1.245, 13.395], [4.501, 8.855, 17.01], [5.585, 6.609, 8.164], [2.811, 0.039, 6.514], [3.693, 9.047, 11.5], [9.612, 7.793, 6.929], [8.996, 4.578, 7.804], [4.389, 8.449, 6.716], [5.712, 3.369, 8.016], [6.502, 6.912, 19.202], [4.582, 0.195, 24.859], [5.569, 5.78, 15.849], [6.054, 0.196, 23.474], [3.519, 10.425, 21.126], [3.289, 8.952, 25.231], [8.574, 7.194, 23.279], [5.008, 2.743, 17.653], [7.009, 8.942, 21.689], [0.54, 9.288, 19.983], [8.578, 3.695, 23.28], [7.471, 10.545, 19.301], [4.582, 3.696, 24.861], [7.166, 5.448, 23.765], [1.62, 7.563, 16.278], [10.211, 6.942, 15.835], [6.049, 7.196, 23.471], [0.483, 1.945, 25.282], [0.482, 8.947, 25.284], [3.568, 4.025, 20.982], [10.167, 3.598, 20.297], [8.306, 3.843, 21.014], [7.55, 1.988, 21.387], [5.302, 3.825, 20.098], [3.329, 0.196, 23.273], [5.73, 8.944, 25.287], [1.897, 8.959, 21.614], [9.834, 3.695, 24.862], [3.937, 7.376, 17.535], [1.916, 5.45, 23.76], [10.104, 5.695, 14.268], [0.416, 1.765, 18.301], [2.048, 5.371, 21.668], [1.919, 1.947, 23.758], [0.798, 7.199, 23.469], [7.373, 5.513, 21.603], [7.169, 1.946, 23.767], [2.56, 3.042, 19.362], [9.216, 8.668, 20.347], [2.496, 3.515, 15.422], [6.147, 7.14, 21.121], [6.054, 3.696, 23.474], [4.608, 5.932, 21.458], [1.918, 8.948, 23.757], [0.803, 0.197, 23.468], [0.48, 5.447, 25.284], [5.727, 5.447, 25.287], [10.673, 5.715, 17.529], [0.98, 2.06, 20.27], [9.832, 7.196, 24.861], [8.58, 0.19, 23.281], [2.265, 5.104, 14.112], [10.049, 9.726, 18.147], [10.221, 0.548, 20.835], [8.292, 10.397, 21.088], [3.327, 3.698, 23.277], [9.837, 0.193, 24.86], [8.54, 5.448, 25.235], [8.543, 1.948, 25.236], [2.062, 6.382, 17.967], [3.287, 5.452, 25.23], [4.411, 8.57, 20.888], [8.446, 7.465, 16.449], [7.167, 8.946, 23.764], [3.322, 7.205, 23.275], [0.801, 3.698, 23.469], [3.29, 1.949, 25.23], [4.579, 7.198, 24.86], [5.73, 1.946, 25.287], [2.932, 7.089, 21.079], [1.563, 7.611, 19.474], [8.54, 8.945, 25.237], [3.446, 1.549, 18.106], [5.131, 5.179, 18.184], [3.018, 4.922, 16.782], [4.214, 3.194, 14.421], [7.88, 3.764, 19.02], [6.124, 8.781, 16.885], [2.686, 1.707, 16.342], [6.072, 4.171, 14.495], [1.08, 6.022, 12.45], [3.931, 8.885, 15.468], [7.522, 5.962, 13.795], [9.794, 3.65, 17.811], [8.624, 0.875, 13.214], [4.633, 1.098, 20.087], [6.659, 7.712, 14.921], [4.518, 2.312, 12.258], [6.415, 2.016, 19.169], [3.281, 5.619, 19.422], [7.819, 8.532, 18.342], [8.878, 1.573, 16.886], [0.387, 0.32, 15.99], [9.549, 9.138, 12.707], [0.482, 3.363, 15.752], [10.356, 8.451, 14.563], [7.299, 9.246, 13.423], [3.519, 6.592, 15.156], [1.805, 9.527, 14.962], [9.766, 1.839, 14.768], [9.208, 4.485, 12.254], [0.685, 0.165, 13.3], [8.317, 3.654, 14.616]]}, "notes_on_the_results": {"known_limit": "Where our DFT code holds a lanthanide's 4f shell in the core, it uses pslibrary's PAW files with an added f projector. That projector was set by agreement with VASP, so a repeat in VASP isn't wholly independent. "}, "run_times": ["melt and quench of 2 cells with the learned potential PET-MAD, 64 runs (174 atoms): 2,714 to 5,619 s each on 4 vCPUs (AMD EPYC, Intel Xeon).", "r²SCAN relaxation in our DFT code, 128 runs (174 atoms): 144 to 793 s each on 16 vCPUs (AMD EPYC, Intel Xeon).", "HSE06 single point in our DFT code, 4 runs (174 atoms): 538 to 1,112 s each on 16 vCPUs (AMD EPYC, Intel Xeon)."]}